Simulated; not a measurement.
{"formula": "Au2BiAs", "space_group": "R-3m", "property": "plasma frequency and Fermi velocity", "method": {"name": "r²SCAN", "program": "The DFT code and BoltzTraP2 26.3.1", "known_error": "In our tests on 28 metals, its plasma frequencies missed the measured ones by 13% in the median and were mostly too high, most of all in the magnets Fe and FeSn, at 1.7 and 2.6 times the measured."}, "notes": ["BoltzTraP2 interpolated the bands from 264 irreducible k-points. The sums over the Fermi surface are at 300 K, without spin–orbit coupling. The plasma frequency is Drude's, unscreened. All electrons are taken to have one mean free path λ, which isn't calculated. Correlations that make electrons heavier are left out."], "structure": {"cell": {"a": 4.049, "c": 18.809}, "sites": [["Au", "6c", 0, 0, 0.2373], ["Bi", "3a", 0, 0, 0], ["As", "3b", 0, 0, 0.5]], "relaxed_in": "r²SCAN", "starting_structure": "a calculated one from the Alexandria database"}, "values": {"plasma_frequency_eV": 7.3, "rms_fermi_velocity_1e5_m_per_s": 10.5, "resistivity_times_mean_free_path_1e-16_ohm_m2": 10.3, "lowest_plasma_frequency_eV": 6.26, "highest_plasma_frequency_eV": 7.76, "resistivity_times_mean_free_path_along_best_axis_1e-16_ohm_m2": 9.17, "resistivity_times_mean_free_path_along_worst_axis_1e-16_ohm_m2": 13.5}, "ground_state": {"method": "r²SCAN", "program": "dft", "energy_above_hull_meV_per_atom": 105, "magnetic_order": "none"}, "notes_on_the_results": {"notes": ["The plasma frequency is 7.76 eV in the ab plane and 6.26 along c, with a root mean square of 7.30. On their own k-mesh, these sums have 0.41 states per eV and atom at the Fermi level.", "The resistivity times λ is 9.17 × 10⁻¹⁶ Ω m² in the ab plane and 13.5 along c, with a harmonic mean of 10.3."]}, "run_times": {"this_property": ["r²SCAN single point with band energies, 3 runs (4 atoms, 500 k-points): from 6 s (bands at 98 k-points) to 18 s (bands at 264 k-points) on 4 vCPUs, summing to 36 s.", "BoltzTraP2, band interpolation and Boltzmann transport, 2 runs (4 atoms, 5 bands): 13 s (98 irreducible k-points) and 17 s (264 irreducible k-points) on 4 vCPUs (AMD EPYC).", "Together these used 4.4 vCPU-minutes."]}}